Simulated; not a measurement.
{"formula": "Cu2ZnSiS4", "space_group": "I-42m", "property": "point defect", "of": {"defect": "Si vacancy"}, "method": {"name": "r²SCAN supercell at one k-point, searched from several starting structures in PBEsol, corrected for its size, and set against HSE06's band edges", "program": "VASP 6.6.1, with our DFT code for the band edges and the permittivity, and pydefect 0.10.1 for the correction"}, "notes": ["Charges from +4 to −4 were calculated, in a supercell of 48 atoms whose images lie 9.8 Å apart. There, at one mean-value k-point, away from Γ, VASP relaxed 60 defect structures with PBEsol, and then, with r²SCAN, the best at each charge that the defect held. A relaxation stops, often at its first step in the second functional, once it is predicted to gain under 4 meV more in the first or 8 meV in the second, and that gain is counted. One that runs out of steps may have up to 50 meV left. The size correction (after Kumagai and Oba) uses a static permittivity of 8.4 to 9.4 by axis.", "The remaining notes are on the crystal's structure and ground state.", "r²SCAN puts Cu's and Ag's filled d levels too high, so such a compound's gap is typically 0.6 to 1.1 eV too narrow, and can close."], "caution": "Some of these results are doubtful; see the notes after them.", "values": {"host_band_gap_eV": 2.54, "stable_charges": null, "transition_levels": [{"charges": "+2/0", "above_valence_band_eV": null, "below_conduction_band_eV": null}, {"charges": "0/-1", "above_valence_band_eV": null, "below_conduction_band_eV": null}, {"charges": "-1/-2", "above_valence_band_eV": 1.39, "below_conduction_band_eV": 1.16}, {"charges": "-2/-3", "above_valence_band_eV": 1.88, "below_conduction_band_eV": 0.67}, {"charges": "-3/-4", "above_valence_band_eV": 2.46, "below_conduction_band_eV": 0.08}], "formation_energy_with_fermi_level_at_valence_band_top_eV": {"+2": 2.98, "+1": 3.42, "0": null, "-1": 4.11, "-2": 5.49, "-3": 7.37, "-4": 9.83}, "formation_energy_with_fermi_level_in_mid_gap_eV": 2.84, "growth_for_these_energies": {"favours_the_defect": "most", "chemical_potentials_from_elements_at_0_K_eV": {"Si": -1.19}, "in_equilibrium_with": ["solid SiS₂ from the Materials Project", "solid ZnS from the Materials Project", "solid Cu₃SiS₄ from Alexandria"]}, "opposite_growth": {"chemical_potentials_from_elements_at_0_K_eV": {"Si": -0.18}, "in_equilibrium_with": ["solid Cu₄Si from our own calculations", "solid SiS₂ from the Materials Project", "solid ZnS from the Materials Project"], "adds_to_formation_energy_eV": 1.01}, "unpaired_electrons": {"+2": 0, "0": 0, "-1": null, "-2": null, "-3": 1, "-4": 0}, "capture_of_a_carrier": {"charge_before": -2, "captures": "hole", "zero_phonon_line_eV": 1.39, "relaxation_energy_eV": 0.08, "mean_phonon_energy_meV": null, "huang_rhys_factor": null, "classical_barrier_to_nonradiative_capture_eV": null, "emission_peak_if_radiative_eV": 1.31, "emission_width_at_300_K_eV": 0.15}}, "structure": {"cell": {"a": 5.225, "c": 10.486}, "sites": [["Cu", "4d", 0, 0.5, 0.25], ["Zn", "2a", 0, 0, 0], ["Si", "2b", 0, 0, 0.5], ["S", "8i", 0.2333, 0.2333, 0.3772]], "relaxed_in": "r²SCAN", "starting_structure": "a calculated one from the Alexandria database"}, "ground_state": {"method": "r²SCAN", "program": "our DFT code", "energy_above_hull_meV_per_atom": 0, "magnetic_order": "none"}, "notes_on_the_results": {"notes": ["Aligned by the mean electrostatic potential, HSE06's valence-band top lies 0.73 eV below r²SCAN's, and its conduction-band bottom 0.15 eV above r²SCAN's, whose gap is 1.67 eV with the supercell's settings. Unless it is said below, a deep level stays put while those edges move, so its depth changes by that edge's shift.", "At a charge of −4, its 4 nearest S (at first 2.15 Å away) move by under 0.05 Å on average. At a charge of −3, with one unpaired electron, its 4 nearest S (at first 2.15 Å away) move by under 0.05 Å on average. At a charge of −2, with two unpaired electrons, its 4 nearest S (at first 2.15 Å away) move by under 0.05 Å on average. At a charge of −1, with three unpaired electrons, its 4 nearest S (at first 2.15 Å away) move by under 0.05 Å on average. At a charge of +2, one S atom nearby moves 2.1 Å, into the empty site, and then has 3 S at 2.10 to 2.41 Å.", "At a charge of 0 it or the atoms near it can rearrange, but the best such structure that was found misses being stable by 0.20 eV where it comes nearest: its 4 nearest S (at first 2.15 Å away) move by up to 0.1 Å outwards and 0.5 Å inwards, and two S have formed a bond of 2.15 Å.", "At a charge of −2 the defect can capture a hole from the valence-band top, which frees 1.39 eV. The atoms then move, by 0.8 amu^½ Å in mass-weighted distance, and give 0.08 eV to phonons, so the emission peaks at 1.31 eV. Of that relaxation, 0.06 eV is the correction for the cell's size, mostly for the ions' polarisation beyond it. The motion and its forces are only those within the cell. They relax too little within the cell for the phonons' energy to be told from noise, but by a classical estimate the band is 0.15 eV wide at half its height at 300 K. As it came, that energy is 29 meV, for a Huang–Rhys factor of 2.7, which is only for information. The two states' parabolas cross 5.3 eV up, which is the classical barrier to capture without light. Any error in HSE06's gap passes into these energies. With so little relaxation the barrier can't be told from noise either. In our tests in GaN, this method's emission peaks were 0.15 to 0.9 eV too low.", "At a charge of −2 or above, the vacancy's holes can bond the anions around it in many ways. So further starting structures brought those anions together, or moved one towards the empty site. The most promising new structures, if any, were also relaxed in r²SCAN, and count where it finds them clearly lower. A still lower one isn't ruled out. The spin isn't settled, since with one unpaired electron the charge of −1 lies only about 0.07 eV higher than with three; and with no unpaired electrons the charge of −2 lies only about 0.07 eV higher than with two. That near the conduction-band bottom, and at so high a charge, (−3/−4) may not lie in the gap at all, given the error of the correction for the cell's size.", "These further numbers aren't settled. At a charge of −3 the search for a trapped hole found one that is bound by 2.11 eV, but only 14% of it lies on its leading atom. The distortion that traps the hole costs 0.06 eV, so that its light would peak at 0.37 eV.", "The closed shell at a charge of 0 came out unstable beside a stable open one, from whose structure it wasn't started. So a lower form or spin of it may have been missed, and its energy and levels aren't settled. With the Fermi level at the conduction-band bottom, Zn on Si's site and a distant vacancy of Zn together cost 3.8 eV less, so there this vacancy may turn into such a pair.", "These numbers aren't settled, and are only for information. The charges that came out stable are +2, −1, −2, −3 and −4. With the Fermi level at the valence-band top, the formation energy came out at 5.13 eV at a charge of +3 and 3.93 eV at 0. Counted from the valence-band top, the runs put the level (+2/−1) at 0.38 eV.", "With the Fermi level less than 0.09 eV below the conduction-band bottom its energy is below zero, so it would form until it had pushed the Fermi level back.", "The size correction reaches 4.6 eV, so the energy at a charge of −2, −3 and −4 is less sure. The level (−3/−4) lies inside r²SCAN's own conduction band, and would leave the gap if it moved with that edge to HSE06's. The depth of the level (−3/−4) is nearly all the valence-band top's move to HSE06's and the size correction, so it may in truth be shallow. Each charge's spin was chosen at a k-point that splits degenerate levels, and in PBEsol unless another came close there, so a higher one may be the true one. At a charge of +2 it has in effect become S on Si's site beside a vacancy of S. No barrier to that change was calculated, so a plain vacancy may persist, with other levels. Only the nearest neighbours are listed, so longer bonds may be left out. HSE06 often makes so wide a gap too narrow, by a few tenths of an eV or, in the widest, by over 2 eV, so levels may lie further from one edge or both than is given, and one just inside the true gap may be missed. The edges' error also passes into the formation energies of charged states, and of those with a shallow or localised carrier.", "Another form of this crystal is 4 meV per atom lower, so this one may be unstable to a distortion that this supercell can't hold."], "on_the_method": {"known_error": "This sort of defect wasn't checked systematically, but donors' levels deeper than 0.1 eV were 0.4 eV from measured ones on average, and anion vacancies' 0.6 eV; formation energies were 0.5 eV off for Schottky and Frenkel pairs, nearly all in halides, and a like calculation of neutral oxygen vacancies was 0.8 eV off."}}, "run_times": {"this_property": ["Our DFT code, r²SCAN single point (8 atoms, 75 k-points): 6 s on 4 vCPUs (AMD EPYC).", "Our DFT code, HSE06 single point with band energies (8 atoms, 75 k-points, bands at 3 k-points): 46 s on 16 vCPUs (AMD EPYC).", "Our DFT code, r²SCAN single point with band energies (8 atoms, 147 k-points, bands at 4 k-points): 6 s on 4 vCPUs (AMD EPYC).", "Our DFT code, r²SCAN DFPT Γ-point phonons, permittivity and Born charges with their ground state (8 atoms, 5×5×5 k-mesh, further k-points of its own for the field's response): 24 s on 16 vCPUs (AMD EPYC).", "pydefect, finite-size charge corrections, 67 runs: 2 to 3 s each on 4 vCPUs (AMD EPYC), summing to 2.7 min.", "Its runs, timed or not, include those on the perfect crystal, and any on an element, but not those behind its hull of competing phases."]}}